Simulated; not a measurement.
{"formula": "Y2ScRuGa3Ge2", "space_group": "Amm2", "property": "electron–phonon coupling and superconductivity", "method": {"name": "Harmonic phonons and their coupling to the electrons by linear response in r²SCAN, without spin–orbit coupling, and then the isotropic Eliashberg equations, with an assumed μ* of 0.13, the conventional value (arXiv:cond-mat/9604124), which we take at the phonons' root mean square energy", "program": "dft", "known_error": "In our tests on 39 superconductors it gave 0.3 to 5.5 times the measured transition temperature, and typically 1.3 times, on 20 its λ was typically 1.5 times the value inferred from experiment, and a few metals that hardly superconduct, or don't, got transitions of up to 12 K."}, "notes": ["The mesh of phonons stands for a supercell 12 Å wide. The electrons' smearing of 0.4 eV, with which the phonons were calculated, can hide a weak charge-density wave. For the sums over the Fermi surface, the phonons and their coupling were interpolated onto a much denser mesh.", "A transition temperature of zero means that none was found down to 0.1 K."], "caution": "Some of these results are doubtful; see the notes after them.", "structure": {"cell": {"a": 4.177, "b": 11.787, "c": 6.924}, "sites": [["Y", "4d", 0, 0.2076, 0], ["Sc", "2a", 0, 0, 0.3853], ["Ru", "2a", 0, 0, 0.7732], ["Ga", "2b", 0.5, 0, 0.0176], ["Ga", "4e", 0.5, 0.1151, 0.6714], ["Ge", "4e", 0.5, 0.1599, 0.2901]], "relaxed_in": "r²SCAN", "starting_structure": "a calculated one from the Open Quantum Materials Database"}, "values": {"electron_phonon_coupling_lambda": 0.23, "lambda_by_the_element_that_moves": {"Y": 0.05, "Sc": 0.03, "Ru": 0.02, "Ga": 0.07, "Ge": 0.05}, "three_lowest_branches_share_of_lambda_percent": 17, "most_strongly_coupled_share_of_the_zone_that_gives_half_of_lambda_percent": 21, "superconducting_temperature_K": 0.0, "superconducting_temperature_at_other_mu_star_K": {"0.10": 0, "0.16": 0}, "superconducting_temperature_anisotropic_K": 0.0, "sommerfeld_coefficient_with_phonon_enhancement_mJ_per_K2_per_mol_of_formula_units": 6.4, "states_of_both_spins_at_fermi_level_per_eV_per_atom": 0.25, "plasma_energy_eV": 1.9, "root_mean_square_fermi_speed_1e6_m_per_s": 0.33, "coupling_weighted_logarithmic_mean_phonon_energy_meV": 17, "coupling_weighted_root_mean_square_phonon_energy_meV": 20, "lambda_times_mean_square_phonon_energy_meV2": 87, "phonon_energy_below_which_half_of_lambda_lies_meV": 19, "highest_phonon_energy_meV": 30}, "ground_state": {"method": "r²SCAN", "program": "dft", "energy_above_hull_meV_per_atom": 2, "magnetic_order": "none"}, "notes_on_the_results": {"notes": ["The density of states is averaged over much less than 0.1 eV, and a mean over that range differs from it.", "With an eighth of the points on the mesh for the Fermi surface, λ comes out 1% higher. The full mesh's density of states is within 3% of the converged one. The phonons' own mesh wasn't refined. The phonons were calculated directly at none of the wavevectors that would double the primitive cell, so an instability there could be missed."]}, "run_times": {"this_property": ["r²SCAN single point, 2 runs (9 atoms): 14 s (48 k-points) and 48 s (480 k-points) on 4 vCPUs (Intel Xeon).", "r²SCAN relaxation (9 atoms, 224 k-points, 4 steps): 16 s on 16 vCPUs (Intel Xeon).", "r²SCAN DFPT electron–phonon coupling with its ground state, Boltzmann resistivity and Eliashberg equations (9 atoms, 243 k-points, 9-point q-mesh, 4,608-point fine k- and q-mesh): 31 min on 60 vCPUs (Intel Xeon).", "Together these used 31 vCPU-hours."]}}